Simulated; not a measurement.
{"formula": "YFe4Al", "space_group": "F-43m", "property": "magnetic ground state among collinear orders", "method": {"name": "r²SCAN", "program": "dft", "known_error": "On metals of V to Ni other than oxides and halides in our tests, it told rightly whether a magnet has a net moment or is an antiferromagnet in 82 of 96, made strong magnets' net moments 14% too large on average, and gave moments to 13 of 22 that have no magnetic order. Its competing phases and elements may have used any of our builds. Put on one zero, their energies agreed within 0.13 meV per atom in nine of ten, but about one magnetic run in fifty ended in another state."}, "notes": ["The moments are spins alone, and a site's is that within a sphere whose radius is about 0.4 of its atom's shortest bond.", "Moments that are too large can reverse the polarisation's sign, as they do in iron.", "r²SCAN puts the magnetic metals Cr, Fe and Co too low in energy beside many of their compounds, so one that has been made can seem unstable, most of all where that element is among its competing phases.", "In our tests r²SCAN made most magnetic metals' net moments too large, a few by over half. A weak moment can be several times too large, and even a large one may not be real."], "caution": "Some of these results are doubtful; see the notes after them.", "structure": {"cell": {"a": 7.114}, "sites": [["Y", "4a", 0, 0, 0], ["Fe", "16e", 0.6248, 0.6248, 0.6248], ["Al", "4c", 0.25, 0.25, 0.25]], "relaxed_in": "r²SCAN", "starting_structure": "a calculated one from the Alexandria database"}, "values": {"magnetic_order": "ferromagnetic", "kind_of_order_is_decided_in_this_method": true, "net_moment_μB_per_formula_unit": 9.35, "magnetisation_T": 1.21, "site_moments_μB": {"Y": -0.31, "Fe": 2.64, "Al": -0.16}, "spin_polarisation_at_fermi_level_percent": -49, "list_of_orders": [{"order": "parallel spins", "energy_meV_per_magnetic_atom": 0}, {"order": "spins opposed in 1/4 of the Fe–Fe pairs at 2.52 Å and half at 4.36 Å", "energy_meV_per_magnetic_atom": 31}, {"order": "spins opposed in 1/3 of the Fe–Fe pairs at 2.52 Å and 2/3 at 4.36 Å", "energy_meV_per_magnetic_atom": 56}, {"order": "spins opposed in 2/3 of the Fe–Fe pairs at 2.52 Å and 1/3 at 4.36 Å", "energy_meV_per_magnetic_atom": 259}]}, "ground_state": {"method": "r²SCAN", "program": "dft", "energy_above_hull_meV_per_atom": 137}, "notes_on_the_results": {"notes": ["By their coarse meshes of k-points, the list's energies can be several meV off.", "The polarisation is averaged over about 0.1 eV, and is negative since it favours the minority spin.", "The opposed moments on Y are too small to count in the order's name, and over 0.5 μB they would make it ferrimagnetic.", "This is the lowest state found from nine collinear starts. The list's distances and energies, per Fe, are from rougher runs with fewer k-points, on the structure relaxed from parallel spins. With the two compared states relaxed and with the full k-points, the best other state lies 18.8 meV per Fe higher. The list leaves out further states, from +77 up."]}}